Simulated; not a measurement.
{"formula": "P4O6Se", "space_group": "P2_1/c", "property": "relaxed structure and formation energy", "method": {"name": "r²SCAN+rVV10", "program": "dft", "known_error": "On crystals of molecules or chains in our tests, it missed measured formation enthalpies by 0.07 eV per atom and volumes by 3% on average. Its competing phases and elements may have used any of our builds. Put on one zero, their energies agreed within 0.13 meV per atom in nine of ten, but about one magnetic run in fifty ended in another state."}, "notes": ["The hull is built from a list of measured and predicted phases of these elements, in the same method. Most of those were relaxed by a learned potential and then loosely by DFT, which in a few left the potential's cell as it was.", "The cohesive energy is relative to free atoms, and not to free molecules.", "A label such as P1 counts that element's sites, in the structure's order.", "Our list of phases has no other structure of this formula, so none was compared.", "In a crystal of molecules, the gap in r²SCAN+rVV10 was typically 35 to 45% narrower than by G₀W₀ in our tests."], "structure": {"cell": {"a": 10.147, "b": 6.356, "c": 11.51, "beta": 108.77}, "sites": [["P", "4e", 0.0552, 0.2333, 0.4527], ["P", "4e", 0.1575, 0.0415, 0.7747], ["P", "4e", 0.2923, 0.5169, 0.5356], ["P", "4e", 0.3271, 0.1179, 0.4246], ["O", "4e", 0.0337, 0.1395, 0.8223], ["O", "4e", 0.153, 0.0844, 0.0482], ["O", "4e", 0.1782, 0.0696, 0.4496], ["O", "4e", 0.2402, 0.6054, 0.3976], ["O", "4e", 0.2652, 0.2387, 0.7987], ["O", "4e", 0.3829, 0.1841, 0.0263], ["Se", "4e", 0.3913, 0.7265, 0.6704]], "relaxed_in": "r²SCAN+rVV10", "before_relaxation": {"source": "a calculated one from the Materials Project", "space_group": "P2_1/c", "cell": {"a": 10.987, "b": 6.756, "c": 12.378, "beta": 109.84}, "sites": [["P", "4e", 0.0698, 0.2436, 0.4523], ["P", "4e", 0.1654, 0.0365, 0.7895], ["P", "4e", 0.2928, 0.5101, 0.5373], ["P", "4e", 0.3225, 0.1356, 0.4286], ["O", "4e", 0.0488, 0.1331, 0.8309], ["O", "4e", 0.1615, 0.0876, 0.0466], ["O", "4e", 0.1837, 0.0854, 0.4503], ["O", "4e", 0.2434, 0.5986, 0.4076], ["O", "4e", 0.2656, 0.226, 0.8105], ["O", "4e", 0.3767, 0.1815, 0.0271], ["Se", "4e", 0.3873, 0.7065, 0.6652]]}}, "values": {"formation_energy_eV_per_atom": -1.518, "energy_above_hull_meV_per_atom": 149, "cohesive_energy_eV_per_atom": 4.61, "band_gap_eV": 3.28, "gap_is_direct": false, "least_direct_gap_eV": 3.38, "density_g_per_cm3": 2.82, "volume_Å3_per_atom": 15.97, "magnetic_order": "none", "dimensions_of_bonding": 0, "is_polar": false, "nearest_neighbours_Å": {"P–O": 1.6, "P–Se": 2.05}, "neighbours": {"P1, P2 and P4": "3 O at 1.63 to 1.69 Å", "P3": "3 O (2 at 1.60 and 1 at 1.61 Å) and 1 Se at 2.05 Å", "O1, O2, O3, O4, O5 and O6": "2 P at 1.60 to 1.69 Å (124 to 129° apart)", "Se": "1 P at 2.05 Å"}, "lowest_mixture_of_other_formulas": [{"formula": "P2O5", "space_group": "Pnma", "share_of_atoms": 0.764, "formation_energy_eV_per_atom": -2.163, "structure_is_from": "the Materials Project"}, {"formula": "PSe", "space_group": "P2_1/c", "share_of_atoms": 0.182, "formation_energy_eV_per_atom": -0.082, "structure_is_from": "the Materials Project"}, {"formula": "P", "share_of_atoms": 0.054}], "energy_above_that_mixture_meV_per_atom": 149}, "notes_on_the_results": {"notes": ["DFT reaches this structure both by itself and after a learned potential has taken the relaxation's first steps. No distortion of lower symmetry was looked for, except any that an order of spins or orbitals brings, so the crystal may be unstable against one.", "Through their 3 O, P1, P2 and P4 each share corners with 3 P (P–O–P 124 to 129°). Through its 3 O and 1 Se, P3 shares corners with 3 P (P–O–P 124 to 125°).", "The strongest bonds, judged by their lengths, form separate P₄O₆Se groups, and the shortest contact between those is O–O at 2.96 Å.", "The formation energy is relative to black P (measured enthalpies usually start from red P or else from white P, which lies higher), O₂ molecules and trigonal Se.", "The relaxed crystal is itself among the listed phases, one from the Materials Project, and the Materials Project or the COD lists a sample in its space group.", "No moments survive from a start with parallel spins.", "The band gap is indirect, from a point near k = (0.48, 0.32, 0.06) to the zone-boundary point k = (0.5, 0, 0). The least direct gap lies at the zone-boundary point k = (0.5, 0, 0). Here k is in the reciprocal axes of the conventional cell."]}, "run_times": {"relaxation_and_ground_state": ["The learned potential PET-MAD, first guess at the structure, which DFT may not use (44 atoms): 19 s on 4 vCPUs (Intel Xeon).", "r²SCAN+rVV10 single point, 2 runs (44 atoms, 12 k-points, spin-polarised): 34 to 51 s each on 4 vCPUs (Intel Xeon 6975P-C).", "r²SCAN+rVV10 relaxation, 3 runs (44 atoms): from 57 s (9 k-points, 10 steps) to 3.4 min (12 k-points, 10 steps) on 4 vCPUs, summing to 5.3 min.", "r²SCAN+rVV10 relaxation (44 atoms, 60 k-points, 2 steps): 3 s on one H100 GPU.", "r²SCAN+rVV10 single point with band energies, 2 runs (44 atoms, 18 k-points): 3 s (bands at 15 k-points) and 3 s (bands at 46 k-points) on one H100 GPU.", "r²SCAN+rVV10 single point with band energies (44 atoms, 18 k-points, bands at 45 k-points): 32 s on 16 vCPUs (AMD EPYC).", "Together these used 37 vCPU-minutes and 10 s of an H100."]}}